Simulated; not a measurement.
{"formula": "KAmO2(CO3)", "space_group": "P6_3/mmc", "property": "Bader charges", "method": {"name": "r²SCAN, with Bader's analysis of the density", "program": "our DFT code", "known_error": "In our tests on over 100 crystals, our DFT code's and VASP's mean charges of an element differed by 0.01 e in the median, and by about 0.3 e at most, in perchlorates, where our DFT code's match a calculation with all the electrons."}, "notes": ["Sites are numbered by element in the order of the structure's list, and are given only where an element's atoms differ by 0.05 e or more.", "A Bader charge is not an oxidation state: in a salt it's usually smaller, and in an alloy it also counts how the atoms share the space.", "Our own script averages the atoms' charges, and gives any maximum of the density on a bond between two like atoms of a non-metal or metalloid to those atoms.", "The values leave out spin–orbit coupling.", "The remaining notes are on the crystal's structure and ground state.", "Nearly all the compounds of Am from which the hull is built are copies of like elements' compounds, so a missing competing phase is likelier than usual.", "A partly filled 5f shell has several states in r²SCAN, and a calculation can end in one that is up to 0.1 eV per atom above the lowest, with another gap and another ranking of the magnetic orders. In our tests against measurement, r²SCAN bound trivalent americium too weakly, by about 0.8 eV for each Am atom, and tetravalent by 0.4. So it can make americium divalent where it really isn't.", "r²SCAN puts the filled 5f levels of americium too high and the empty ones too low, so the real gap may be much wider than r²SCAN's, as it was by 1.5 to 2 eV in our tests of three dioxides.", "The ground state's two gaps alone don't show whether spin–orbit coupling has inverted the bands.", "r²SCAN can choose the wrong magnetic order, or give one to a crystal that really has none."], "caution": "The crystal's structure or ground state is in some doubt; see the notes after the results.", "values": {"mean_charges_e": {"K": 0.89, "Am": 2.38, "C": 2.36, "O": -1.13}, "charges_of_unlike_sites_e": {"O1": -0.87, "O2": -1.29}, "mean_basin_volumes_Å3": {"K": 18.8, "Am": 15.3, "C": 3.0, "O": 14.9}}, "structure": {"cell": {"a": 5.13, "c": 9.795}, "sites": [["K", "2a", 0, 0, 0], ["Am", "2c", "1/3", "2/3", 0.25], ["C", "2d", "1/3", "2/3", 0.75], ["O", "4f", "1/3", "2/3", 0.0666], ["O", "6h", 0.8113, 0.6226, 0.25]], "relaxed_in": "r²SCAN", "starting_structure": "a guess, made by putting other elements into another crystal's structure, with its cell estimated from like compounds, by learned potentials and a fit to DFT's volumes"}, "ground_state": {"method": "r²SCAN", "program": "our DFT code", "energy_above_hull_meV_per_atom": 20, "magnetic_order": "antiferromagnetic", "kind_of_order_is_decided_in_this_method": false}, "notes_on_the_results": {"notes": ["The remaining notes are on the crystal's structure and ground state.", "The ground state's moments on americium are the spins alone, without the orbital moments that spin–orbit coupling brings. The real moments on americium, and their order, may be quite different, or they may vanish.", "The magnetic order is undecided, since the lowest states are too close to rank with confidence.", "The gap depends on the order: in r²SCAN and on the same k-points, another state, with a net moment of 4.0 μB per formula unit, has a gap that is 0.13 eV narrower.", "A distortion to a lower symmetry strains the crystal by up to 0.8% and shifts atoms by up to 0.02 Å, which is averaged out in the structure that is given."]}, "run_times": {"this_property": ["Our DFT code, r²SCAN single point with Bader charges (32 atoms, 300 k-points, spin-polarised): 6.0 min on 16 vCPUs (Intel Xeon)."]}}